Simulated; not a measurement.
{"material": "amorphous SiO₂/largely crystalline HfO₂ with an oxide layer of 75% Pa and 25% Ga", "family": "dipole layers between amorphous silica and largely crystalline hafnia", "design": {"dopant": "Pa", "codopant": "Ga", "share": 25}, "added_cations_1e14_per_cm2": {"Ga": 1.81, "Pa": 5.44}, "method": "Learned potentials made this structure. NEP89 quenched the two films, and PET-MAD relaxed them, and then, with every mass set to 25 u, melted the middle of the stack at 5000 K, held it at 3200 K for 4.5 ps, cooled it to 1400 K in 9 ps and then to 100 K, and relaxed it. r²SCAN at 500 eV (PAW, Γ point, dipole correction) then relaxed it for up to 12 steps, towards 0.12 eV/Å. Atoms tagged 0 stayed where the potentials put them, and those tagged 2 moved as one body. The undoped stacks' and crystalline oxides' values were calculated beforehand in the DFT code, with the same PAW files. A threshold shift is the vacuum step of a blank, which is the same stack with a layer of HfO₂, less this stack's.", "check_against_measurements": "This method missed its check: for six elements, differences between mean shifts were 0.32 V off, where 0.25 was allowed and predicting no change gives 0.44. That supports a large change's direction, and not its size. The other quantities are unchecked. No measured shift was compared for Ga. No measured shift was compared for Pa.", "limits": "There is no silicon channel, gate metal or fixed charge, and the layer was put at the interface by hand. The potentials have no explicit long-range electrostatics. PET-MAD's energies favour large dipoles more than r²SCAN's do, so it probably exaggerates differences between layers. The slab's free faces can set its gap. The melt's height is fixed by an assumed volume for each oxide, which the added thickness mostly repeats.", "note": "This is one small glass. Its step scatters from glass to glass by 0.6 to 1.2 V, depending on the layer, so only the mean of many is a prediction. A state's shares are as the DFT code divides it among the atoms, and another division would give other shares.", "zero_of_the_shifts": "The blank only adds HfO₂ to HfO₂, which should shift nothing, yet its vacuum step lies 0.26 ± 0.05 V from that of the stack with no layer, for an unknown cause. So the zero of these shifts is unsure by about that much, and those from the blank were mostly more negative than the measured ones. This layer's mean shift is negative from the blank and positive from the stack with no layer, so the calculation doesn't show which way it moves a threshold.", "threshold_shift_of_all_cells_V": {"mean": -0.136, "standard_error": 0.065, "cells": 128, "mean_from_the_stack_with_no_layer": 0.129}, "r2SCAN": {"vacuum_step_hafnia_less_silica_eV": -2.415, "slab_gap_eV": 2.333, "highest_filled_state_shares": {"O": 0.96, "Si": 0.03, "Hf": 0.0, "Pa": 0.0, "Ga": 0.01}, "lowest_empty_state_shares": {"O": 0.11, "Si": 0.0, "Hf": 0.01, "Pa": 0.88, "Ga": 0.0}, "threshold_shift_V": 0.987, "largest_force_left_eV_per_angstrom": 0.16, "dopants": {"Ga": {"effective_coordination_number": 4.9, "oxygen_bond_angstrom": 1.906, "share_of_its_oxygens_on_Si": 0.4, "share_of_its_oxygens_on_Hf": 0.6}, "Pa": {"effective_coordination_number": 5.73, "oxygen_bond_angstrom": 2.202, "share_of_its_oxygens_on_Si": 0.34, "share_of_its_oxygens_on_Hf": 0.69}}, "Si_O_Si_bridges": 39, "oxygens_on_one_Si": 18, "O_O_bonds": 0}, "structure_from_the_learned_potentials": {"cell_angstrom": [10.5, 10.5, 30.0], "elements": "O Si Si Si O O O Si O O O Si Si O Si O Si Si Si O Si O O Si O O O Si Si O O O O O Si O O Si O O Si O O O O Si O O Si O O O O Si O Si O O O Si Si O O Si O O O O O O O O O O O O O O O Hf O O O Hf O O O Hf O O Hf O Hf O O O O Hf O O O Hf O O Hf O O Hf Hf Hf O O O Hf O Hf O O O O O Hf Hf Hf Hf O O O Hf Hf O O Hf O O O Hf Hf Hf O Hf O O O O O O Pa Pa O Pa O O Pa Ga O O Pa O Ga O O O O O Pa O O O O", "tags": "00111100000110111001000110100110001110100111110011010100111110001101111012212111111212121221211121122221122121122121221212122111122212221121222111111111111111111111111111", "positions_angstrom": [[3.377, 3.662, 6.143], [4.443, 4.417, 7.127], [6.972, 6.327, 9.331], [1.245, 4.637, 14.181], [6.298, 4.655, 12.959], [5.44, 0.69, 16.262], [4.053, 10.207, 8.592], [3.452, 9.07, 7.589], [10.32, 10.194, 5.957], [0.429, 7.787, 7.24], [9.6, 4.135, 7.455], [1.898, 0.842, 11.218], [4.54, 10.156, 10.153], [0.727, 4.237, 5.5], [0.089, 6.884, 16.008], [3.492, 0.677, 10.948], [0.894, 8.321, 11.528], [1.226, 7.245, 8.588], [0.24, 4.218, 8.573], [3.247, 9.784, 15.707], [5.361, 7.169, 7.072], [0.87, 9.965, 8.412], [9.397, 2.346, 5.466], [8.363, 7.776, 11.692], [1.001, 1.328, 9.957], [4.699, 8.564, 6.685], [6.1, 0.246, 10.113], [9.644, 3.925, 5.868], [10.428, 0.563, 9.087], [1.2, 9.944, 11.665], [8.98, 0.252, 9.863], [4.219, 6.012, 7.004], [7.773, 5.666, 8.099], [6.551, 6.678, 6.08], [0.419, 3.332, 11.698], [4.642, 3.347, 11.201], [7.527, 1.32, 11.916], [0.819, 9.331, 6.912], [0.931, 4.591, 12.59], [2.749, 7.837, 8.427], [1.814, 3.294, 6.346], [8.08, 7.03, 10.264], [1.582, 2.199, 12.083], [2.813, 4.592, 14.584], [9.129, 6.602, 16.69], [4.006, 0.692, 15.389], [6.019, 4.172, 6.734], [0.948, 5.666, 8.685], [7.587, 0.115, 10.768], [4.466, 8.722, 10.804], [9.992, 1.498, 7.834], [9.908, 7.994, 12.125], [1.41, 1.772, 5.936], [4.573, 4.593, 10.12], [2.364, 9.515, 6.461], [7.235, 5.285, 6.59], [7.373, 1.64, 18.522], [0.024, 3.772, 10.147], [0.7, 7.876, 9.975], [8.629, 1.745, 13.113], [6.283, 6.25, 13.385], [4.112, 3.984, 8.652], [5.928, 7.349, 8.599], [10.37, 1.303, 6.252], [6.122, 5.167, 10.07], [0.102, 8.46, 15.513], [1.483, 3.366, 7.944], [7.679, 9.234, 11.569], [2.08, 7.561, 12.26], [7.552, 2.266, 14.23], [3.596, 5.757, 10.574], [8.346, 4.826, 5.473], [6.439, 6.399, 15.009], [3.422, 5.381, 22.716], [10.421, 0.13, 22.713], [5.257, 2.854, 17.615], [6.921, 7.908, 22.526], [3.754, 4.397, 19.428], [3.096, 1.375, 18.906], [3.287, 8.193, 20.438], [3.024, 1.902, 15.96], [8.387, 9.5, 17.25], [8.752, 3.936, 20.486], [10.422, 3.907, 24.102], [1.703, 6.7, 20.878], [8.67, 2.613, 24.474], [5.373, 8.744, 17.44], [1.672, 1.243, 22.996], [9.494, 0.541, 13.704], [5.171, 7.865, 24.482], [3.422, 3.905, 24.099], [8.899, 9.224, 20.531], [5.173, 1.242, 22.996], [7.74, 4.166, 17.048], [1.613, 1.484, 20.933], [4.943, 6.96, 12.966], [3.42, 2.654, 22.513], [6.965, 2.442, 16.462], [5.181, 1.858, 20.716], [1.675, 5.053, 24.533], [3.422, 0.127, 22.71], [8.672, 6.499, 23.013], [1.671, 2.613, 24.467], [5.244, 6.954, 20.813], [1.841, 5.51, 18.989], [8.672, 10.31, 24.53], [10.422, 5.383, 22.721], [7.08, 8.115, 20.465], [10.421, 9.162, 24.109], [9.342, 10.123, 15.452], [10.45, 6.311, 19.093], [5.172, 2.612, 24.468], [10.414, 2.658, 22.515], [8.835, 0.003, 18.954], [5.172, 5.052, 24.532], [10.485, 7.953, 20.372], [10.413, 7.91, 22.527], [8.669, 7.866, 24.488], [7.737, 9.018, 14.866], [6.92, 2.656, 22.514], [0.215, 9.236, 18.671], [8.671, 1.246, 22.999], [10.384, 2.759, 20.357], [5.174, 6.494, 23.01], [6.923, 3.905, 24.101], [8.7, 1.399, 20.805], [4.937, 5.697, 17.091], [1.936, 4.133, 17.423], [7.052, 2.641, 20.311], [3.422, 9.161, 24.105], [6.924, 5.381, 22.718], [1.673, 10.308, 24.527], [5.151, 5.798, 19.036], [5.171, 10.308, 24.528], [1.669, 7.866, 24.48], [8.674, 5.054, 24.534], [1.758, 9.057, 16.836], [3.273, 2.711, 20.381], [6.922, 9.16, 24.108], [1.495, 3.966, 20.321], [1.672, 6.496, 23.01], [6.923, 0.128, 22.713], [3.419, 7.906, 22.525], [0.122, 1.277, 18.88], [0.732, 0.257, 16.364], [6.904, 9.808, 19.37], [1.61, 9.271, 20.819], [8.576, 5.227, 18.634], [5.016, 0.04, 18.477], [3.349, 6.865, 18.933], [0.52, 2.387, 16.77], [4.692, 9.591, 20.346], [0.448, 5.897, 14.807], [7.038, 7.852, 16.375], [3.762, 7.247, 11.626], [6.519, 4.429, 19.588], [9.515, 2.85, 12.357], [3.925, 3.949, 16.389], [7.01, 6.949, 18.697], [1.602, 0.121, 19.496], [4.444, 1.088, 13.86], [8.969, 1.522, 16.387], [0.531, 3.33, 14.942], [10.097, 3.666, 18.344], [7.659, 6.881, 12.81], [5.553, 2.737, 12.997], [8.61, 6.771, 20.849], [2.835, 9.411, 18.515], [5.539, 3.324, 15.115], [1.399, 6.992, 17.019]]}, "structure_after_r2SCAN": {"cell_angstrom": [10.5, 10.5, 30.0], "elements": "O Si Si Si O O O Si O O O Si Si O Si O Si Si Si O Si O O Si O O O Si Si O O O O O Si O O Si O O Si O O O O Si O O Si O O O O Si O Si O O O Si Si O O Si O O O O O O O O O O O O O O O Hf O O O Hf O O O Hf O O Hf O Hf O O O O Hf O O O Hf O O Hf O O Hf Hf Hf O O O Hf O Hf O O O O O Hf Hf Hf Hf O O O Hf Hf O O Hf O O O Hf Hf Hf O Hf O O O O O O Pa Pa O Pa O O Pa Ga O O Pa O Ga O O O O O Pa O O O O", "tags": "00111100000110111001000110100110001110100111110011010100111110001101111012212111111212121221211121122221122121122121221212122111122212221121222111111111111111111111111111", "positions_angstrom": [[3.377, 3.662, 6.143], [4.443, 4.417, 7.127], [6.985, 6.345, 9.316], [1.065, 4.882, 14.068], [6.535, 4.541, 12.753], [5.328, 1.216, 16.388], [4.053, 10.207, 8.592], [3.452, 9.07, 7.589], [10.32, 10.194, 5.957], [0.429, 7.787, 7.24], [9.6, 4.135, 7.455], [1.912, 0.889, 11.214], [4.534, 10.185, 10.152], [0.727, 4.237, 5.5], [0.035, 7.103, 15.873], [3.51, 0.741, 10.934], [0.942, 8.36, 11.528], [1.226, 7.245, 8.588], [0.24, 4.218, 8.573], [3.268, 10.176, 15.836], [5.361, 7.169, 7.072], [0.87, 9.965, 8.412], [9.397, 2.346, 5.466], [8.416, 7.818, 11.624], [0.997, 1.336, 9.958], [4.699, 8.564, 6.685], [6.092, 0.3, 10.143], [9.644, 3.925, 5.868], [10.428, 0.563, 9.087], [1.26, 9.978, 11.681], [8.98, 0.261, 9.874], [4.219, 6.012, 7.004], [7.773, 5.666, 8.099], [6.551, 6.678, 6.08], [0.396, 3.364, 11.661], [4.579, 3.436, 11.212], [7.543, 1.34, 11.919], [0.819, 9.331, 6.912], [0.83, 4.69, 12.489], [2.749, 7.837, 8.427], [1.814, 3.294, 6.346], [8.114, 7.086, 10.199], [1.571, 2.255, 12.071], [2.654, 4.996, 14.412], [9.128, 6.783, 16.647], [3.959, 1.081, 15.411], [6.019, 4.172, 6.734], [0.948, 5.666, 8.685], [7.592, 0.128, 10.76], [4.487, 8.775, 10.86], [9.992, 1.498, 7.834], [9.936, 8.073, 12.094], [1.41, 1.772, 5.936], [4.55, 4.657, 10.087], [2.364, 9.515, 6.461], [7.235, 5.285, 6.59], [7.156, 1.882, 18.37], [-0.02, 3.754, 10.124], [0.739, 7.891, 9.987], [8.645, 1.78, 13.109], [6.418, 6.121, 13.223], [4.112, 3.984, 8.652], [5.928, 7.349, 8.599], [10.37, 1.303, 6.252], [6.108, 5.21, 10.068], [0.077, 8.693, 15.432], [1.483, 3.366, 7.944], [7.667, 9.252, 11.563], [2.111, 7.589, 12.289], [7.568, 2.314, 14.23], [3.556, 5.82, 10.499], [8.346, 4.826, 5.473], [6.571, 6.207, 14.845], [3.441, 5.441, 22.573], [10.44, 0.19, 22.57], [5.248, 3.768, 17.371], [6.94, 7.968, 22.382], [3.82, 4.501, 19.544], [3.079, 1.481, 18.732], [3.335, 8.176, 20.276], [2.958, 2.334, 15.805], [8.434, 9.493, 17.237], [8.823, 4.029, 20.37], [10.441, 3.967, 23.958], [1.738, 6.753, 20.769], [8.689, 2.673, 24.33], [5.543, 9.104, 17.19], [1.69, 1.303, 22.852], [9.487, 0.57, 13.681], [5.19, 7.925, 24.338], [3.441, 3.965, 23.955], [8.928, 9.325, 20.187], [5.192, 1.302, 22.852], [7.907, 4.34, 17.03], [1.631, 1.519, 20.802], [5.001, 6.732, 12.86], [3.439, 2.714, 22.369], [6.96, 2.729, 16.367], [5.195, 1.87, 20.548], [1.694, 5.113, 24.389], [3.44, 0.187, 22.566], [8.69, 6.559, 22.87], [1.69, 2.673, 24.323], [5.253, 6.873, 20.666], [1.841, 5.483, 18.971], [8.691, 10.37, 24.386], [10.441, 5.443, 22.577], [7.003, 8.323, 20.296], [10.439, 9.222, 23.965], [9.224, 10.223, 15.463], [10.548, 6.516, 18.943], [5.19, 2.672, 24.324], [10.433, 2.718, 22.371], [8.753, 0.262, 18.677], [5.191, 5.112, 24.388], [10.513, 8.1, 20.247], [10.431, 7.97, 22.383], [8.688, 7.926, 24.344], [7.638, 9.066, 14.895], [6.939, 2.716, 22.37], [0.455, 9.384, 18.469], [8.69, 1.306, 22.855], [10.425, 2.832, 20.236], [5.193, 6.554, 22.866], [6.942, 3.965, 23.958], [8.692, 1.513, 20.635], [5.095, 6.354, 16.902], [2.194, 4.35, 17.281], [7.067, 2.777, 20.221], [3.44, 9.221, 23.961], [6.942, 5.441, 22.574], [1.692, 10.368, 24.383], [5.196, 5.806, 18.861], [5.189, 10.368, 24.384], [1.688, 7.926, 24.336], [8.692, 5.114, 24.39], [1.75, 9.21, 16.802], [3.307, 2.773, 20.276], [6.941, 9.22, 23.964], [1.557, 4.0, 20.335], [1.691, 6.556, 22.866], [6.941, 0.188, 22.57], [3.438, 7.966, 22.381], [0.147, 1.405, 18.751], [0.743, 0.482, 16.265], [6.916, 10.114, 19.289], [1.669, 9.32, 20.705], [8.683, 5.427, 18.656], [5.019, 0.143, 18.42], [3.331, 6.839, 18.769], [0.708, 2.534, 16.708], [4.96, 9.361, 20.266], [0.222, 6.149, 14.6], [6.906, 7.733, 16.256], [3.774, 7.261, 11.601], [6.65, 4.575, 19.507], [9.511, 2.89, 12.365], [3.986, 4.548, 15.99], [7.011, 7.104, 18.603], [1.641, 0.187, 19.397], [4.446, 1.234, 13.859], [8.911, 1.59, 16.488], [0.471, 3.6, 14.953], [10.368, 3.919, 18.31], [7.74, 6.876, 12.716], [5.636, 2.707, 12.831], [8.631, 6.874, 20.692], [3.032, 9.458, 18.49], [5.463, 3.471, 14.875], [1.428, 7.171, 16.751]]}, "run_times": ["melt and quench of 2 cells with the learned potential PET-MAD, 64 runs (170 atoms): 2,707 to 6,638 s each on 4 vCPUs (AMD EPYC, Intel Xeon).", "r²SCAN relaxation, 128 runs (170 atoms): 291 to 1,567 s each on 16 vCPUs (AMD EPYC, Intel Xeon).", "HSE06 single point, 4 runs (170 atoms): 476 to 1,054 s each on 16 vCPUs (AMD EPYC, Intel Xeon)."]}